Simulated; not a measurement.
{"formula": "PSe", "space_group": "P2_1/c", "property": "Bader charges", "method": {"name": "r²SCAN+rVV10, with Bader's analysis of the density", "program": "our DFT code", "known_error": "In our tests on over 100 crystals, our DFT code's and VASP's mean charges of an element differed by 0.01 e in the median, and by about 0.3 e at most, in perchlorates, where our DFT code's match a calculation with all the electrons."}, "notes": ["Sites are numbered by element in the order of the structure's list, and are given only where an element's atoms differ by 0.05 e or more.", "A Bader charge is not an oxidation state: in a salt it's usually smaller, and in an alloy it also counts how the atoms share the space.", "Our own script averages the atoms' charges, and gives any maximum of the density on a bond between two like atoms of a non-metal or metalloid to those atoms.", "The remaining notes are on the crystal's structure and ground state.", "The gap in r²SCAN+rVV10 is typically 20 to 30% too narrow, by our tests."], "caution": "The crystal's structure or ground state is in some doubt; see the notes after the results.", "values": {"mean_charges_e": {"P": 0.25, "Se": -0.25}, "charges_of_unlike_sites_e": {"Se1": -0.27, "Se2": -0.26, "Se3": -0.27, "Se4": -0.22}, "mean_basin_volumes_Å3": {"P": 21.9, "Se": 30.9}}, "structure": {"cell": {"a": 11.145, "b": 7.328, "c": 11.443, "beta": 115.52}, "sites": [["P", "4e", 0.17, 0.1941, 0.2413], ["P", "4e", 0.1747, 0.6295, 0.3061], ["P", "4e", 0.2648, 0.0062, 0.1565], ["P", "4e", 0.3271, 0.6922, 0.9467], ["Se", "4e", 0.1059, 0.7141, 0.6149], ["Se", "4e", 0.1945, 0.0521, 0.428], ["Se", "4e", 0.3274, 0.0801, 0.8069], ["Se", "4e", 0.4393, 0.6078, 0.8308]], "relaxed_in": "r²SCAN+rVV10", "starting_structure": "a calculated one from the Materials Project"}, "ground_state": {"method": "r²SCAN+rVV10", "program": "our DFT code", "energy_above_hull_meV_per_atom": 0, "magnetic_order": "none"}, "notes_on_the_results": {"notes": ["The remaining notes are on the crystal's structure and ground state.", "Learned potentials relaxed some other structures of this formula and put them higher, and DFT didn't calculate them, so one may still be lower."]}, "run_times": {"this_property": ["Our DFT code, r²SCAN+rVV10 single point with Bader charges (32 atoms, 48 k-points): 36 s on 16 vCPUs (AMD EPYC)."]}}